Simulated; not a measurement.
{"formula": "Pt3Ga5Ge", "space_group": "C2/c", "property": "electric field gradients and quadrupole couplings", "method": {"name": "r²SCAN", "program": "dft", "known_error": "These runs use's own PAW data, which differ from the ground state's."}, "notes": ["The gradients are for atoms at rest. Vzz is the tensor's principal value of largest size. A coupling is the size of eQVzz/h, for the isotope's tabulated quadrupole moment Q (Stone, IAEA, INDC(NDS)-0833, 2021). A site's number counts its element's sites in the structure's order.", "Spin–orbit coupling is left out, which can move the gradients at and beside Pt. In our tests it moved some heavy elements' by next to nothing, and Bi's in Bi₂Se₃ by over half."], "caution": "Some of these results are doubtful; see the notes after them.", "values": {"sites": {"Pt1": {"Vzz_1e21_V_per_m2": -6.09, "asymmetry": 0.07, "Vzz_axis": "towards a neighbouring Ge"}, "Pt2": {"Vzz_1e21_V_per_m2": -3.95, "asymmetry": 0.55, "Vzz_axis": "along its bonds to Ga and Ge"}, "Ga1": {"Vzz_1e21_V_per_m2": 1.73, "asymmetry": 0.09, "isotope": "69Ga", "quadrupole_coupling_size_MHz": 7.17, "highest_NQR_line_MHz": 3.59}, "Ga2": {"Vzz_1e21_V_per_m2": -1.63, "asymmetry": 0.61, "isotope": "69Ga", "quadrupole_coupling_size_MHz": 6.73, "highest_NQR_line_MHz": 3.57}, "Ga3": {"Vzz_1e21_V_per_m2": 1.02, "asymmetry": 0.87, "isotope": "69Ga", "quadrupole_coupling_size_MHz": 4.2, "highest_NQR_line_MHz": 2.35}, "Ge": {"Vzz_1e21_V_per_m2": -1.21, "asymmetry": 0.72, "isotope": "73Ge", "quadrupole_coupling_size_MHz": 5.75, "highest_NQR_line_MHz": 0.916}}}, "structure": {"cell": {"a": 13.308, "b": 5.958, "c": 8.379, "beta": 108.48}, "sites": [["Pt", "4a", 0, 0, 0], ["Pt", "8f", 0.1646, 0.4951, 0.3325], ["Ga", "4e", 0, 0.748, 0.25], ["Ga", "8f", 0.1689, 0.2462, 0.0815], ["Ga", "8f", 0.1679, 0.2497, 0.5871], ["Ge", "4e", 0, 0.2447, 0.25]], "relaxed_in": "r²SCAN", "starting_structure": "a calculated one from the Alexandria database"}, "ground_state": {"method": "r²SCAN", "program": "dft", "energy_above_hull_meV_per_atom": 4, "magnetic_order": "none"}, "notes_on_the_results": {"notes": ["At Pt1, a coarser mesh of k-points changes the gradient by 7%.", "At Pt2, a coarser mesh of k-points changes the gradient by 9%.", "By Löwdin's projections in the DFT code, Pt1's d orbitals hold 8.97 electrons, and dxy + dx²−y² − (dxz + dyz)/2 − dz² is +0.05, with z along the axis of Vzz; Pt2's d orbitals hold 8.98 electrons, and dxy + dx²−y² − (dxz + dyz)/2 − dz² is +0.03, with z along the axis of Vzz. These counts move charge from anions to cations, so they compare only between sites with like neighbours, and to about 0.03 electron. A positive imbalance makes Vzz more positive, but uneven p orbitals, which aren't counted, often outweigh it.", "The gradient at Pt1 and Pt2 is what is left of large parts that cancel.", "At Ga1, Ga2, Ga3 and Ge, a coarser mesh of k-points may change the gradient by up to a quarter, or by 0.04 × 10²¹ V/m² where it is small.", "We haven't compared a gradient at Pt1 and Pt2 with measurement, so the known error doesn't cover it.", "Where the asymmetry is near 1, Vzz's sign and axis say little."]}, "run_times": {"this_property": ["r²SCAN single point with electric field gradients (18 atoms, 600 k-points): 59 s on 16 vCPUs (Intel Xeon).", "r²SCAN single point with electric field gradients on a coarser k-mesh as a check (18 atoms, 288 k-points): 2.0 min on 4 vCPUs (Intel Xeon).", "r²SCAN single point (18 atoms, 288 k-points): 37 s on 16 vCPUs (AMD EPYC).", "Together these used 34 vCPU-minutes."]}}